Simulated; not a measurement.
{"formula": "VO2", "space_group": "Pnma", "property": "band gap", "method": {"name": "HSE06, without phonons or spin–orbit coupling", "program": "dft", "known_error": "In our tests on seven magnetic oxides of Ti or V, HSE06's gap was 0.9 to 2.2 eV wider than the measured one."}, "notes": ["HSE06 can hold up moments and open a false gap in a compound that is really a metal, as many with one d electron or a mixed valence are.", "The remaining notes are on the crystal's structure and ground state.", "A real form can lie above another if it is made at high pressure or temperature. DFT can also misrank two forms, as r²SCAN puts rutile above anatase, and hcp Co above bcc.", "r²SCAN+U can choose the wrong magnetic order, or give one to a crystal that really has none.", "A U can give moments to a compound with one d electron that really has none, as it does the metal SrVO₃, and VO₂, whose ions really pair."], "caution": "The crystal's structure or ground state is in some doubt; see the notes after the results.", "values": {"band_gap_eV": 1.08, "gap_type": "direct", "valence_top_at": "Γ", "conduction_bottom_at": "Γ", "least_direct_gap_eV": 1.08, "sizes_of_the_largest_moments_within_atomic_spheres_μB": {"V": 0.83}}, "measured": ["Measured on VO2 (monoclinic): band gap 0.6 eV (semiconducting phase, approximate value).", "Measured on VO2 (phase not stated): optical gap 0.6 eV (semiconducting low-temperature phase, approximate, gradual absorption edge, optical absorption).", "Measured on VO2 (P21/c): optical gap 0.6 eV (threshold of d-d transitions, optical absorption)."], "structure": {"cell": {"a": 9.379, "b": 2.85, "c": 4.795}, "sites": [["V", "4c", 0.1368, 0.25, 0.0766], ["O", "4c", 0.2691, 0.25, 0.3663], ["O", "4c", 0.4735, 0.25, 0.7109]], "relaxed_in": "r²SCAN+U (U = 1 eV on V)", "starting_structure": "a measured one from the Crystallography Open Database"}, "ground_state": {"method": "r²SCAN+U", "program": "dft", "energy_above_hull_meV_per_atom": 75, "band_gap_eV": 0.0, "magnetic_order": "ferromagnetic"}, "notes_on_the_results": {"notes": ["Both edges belong to the majority spin.", "The structure was relaxed as a metal's, since r²SCAN+U leaves it no gap.", "The remaining notes are on the crystal's structure and ground state.", "Started from a learned potential's guess instead, DFT relaxes the crystal into another form, with space group Pnma and 10.74 Å³ per atom, which is 27 meV per atom lower.", "The crystal lies 75 meV per atom above another structure of this formula, one from the Materials Project in space group Pbca.", "The crystal comes out as a metal with its U, which suits insulators: a U favours moments, and an order of charges or orbitals that would open a gap can be missed."]}, "run_times": {"this_property": ["HSE06 single point with band energies, 2 runs (12 atoms, 150 k-points, spin-polarised): 4.4 min (bands at 11 k-points) and 4.8 min (bands at 5 k-points) on 16 vCPUs (AMD EPYC)."]}}